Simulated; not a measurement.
{"formula": "YbTe", "space_group": "Fm-3m", "property": "relaxed structure and ground state", "method": {"name": "optB86b-vdW", "program": "VASP 6.6.1", "in_general": "The crystal is relaxed with density functional theory in VASP, a plane-wave PAW code, using optB86b-vdW, a nonlocal van der Waals functional, with spin. DFT starts from a learned potential's guess (PET-MAD or PET-OMat) where that lies near the starting structure, and from the starting structure too where the guess goes far. A few collinear magnetic orders are tried wherever a moment survives, and the relaxation keeps the starting symmetry unless such an order lowers it. All this is at 0 K, for perfectly ordered crystals, without zero-point energy, spin–orbit coupling or a Hubbard U. VASP gives the energies, forces and stresses, and our own optimiser moves the atoms and the cell, with the stress corrected for the finite cutoff."}, "caution": "Some of these results are doubtful; see the notes after them.", "values": {"volume_Å3_per_atom": 30.1, "density_g_per_cm3": 8.29, "formation_energy_eV_per_atom": -1.565, "band_gap_eV": 0.0, "magnetic_order": "none"}, "structure": {"cell": {"a": 6.221}, "sites": [["Yb", "4a", 0, 0, 0], ["Te", "4b", 0.5, 0.5, 0.5]], "relaxed_in": "optB86b-vdW", "starting_structure": "a measured one from the Crystallography Open Database", "before_relaxation": {"space_group": "Fm-3m", "cell": {"a": 6.366}, "sites": [["Yb", "4a", 0, 0, 0], ["Te", "4b", 0.5, 0.5, 0.5]]}}, "measured": ["Measured at an unlisted temperature: a = 6.366 Å (Colloques Internationaux du Centre National de la Recherche Scientifique 157, 397, 1967; COD 1540129). The relaxed volume is 6.7% smaller."], "notes_on_the_results": {"notes": ["Relaxed YbTe: space group Fm-3m, 2 atoms in the primitive cell, 30.10 Å³ per atom, 8.29 g/cm³", "Neighbours: Yb has 6 Te at 3.11 Å [YbTe₆ octahedron]. Te has 6 Yb at 3.11 Å.", "Formation energy: −1.565 eV per atom, from fcc Yb (space group Fm-3m) and trigonal Te (space group P3_121).", "Magnetism: no moments. No lower state came from starting with parallel spins.", "Band gap (optB86b-vdW): none, as the valence and conduction bands overlap, by at least 0.19 eV. The density of states at the Fermi level, averaged over about 0.1 eV, is 0.46 per eV per atom. But optB86b-vdW puts ytterbium's filled 4f states too high, which often closes a gap. The electrons here nearly fill whole bands, so the real crystal may well be a semiconductor."], "on_the_method": {"caveats": ["The density of states at the Fermi level, averaged over about 0.1 eV, is 0.46 per eV per atom. But optB86b-vdW puts ytterbium's filled 4f states too high, which often closes a gap."]}}, "run_times": {"this_calculation": ["VASP, optB86b-vdW single point, 3 runs (2 atoms, light settings): from 15 s (4×4×4 k-mesh, spin-polarised) to 29 s (9×9×9 k-mesh, spin-polarised) on 16 vCPUs (AMD EPYC), summing to 67 s.", "The learned potential PET-OMat, finite-difference Hessian to precondition DFT's relaxation, 2 runs (2 atoms): 9 to 10 s each on 4 vCPUs (AMD EPYC).", "VASP, optB86b-vdW relaxation, 2 runs (2 atoms): 2.4 min (9×9×9 k-mesh, 7 steps) and 3.1 min (12×12×12 k-mesh, 10 steps) on 16 vCPUs (AMD EPYC).", "VASP, optB86b-vdW single point with band energies (2 atoms, 9×9×9 k-mesh, bands at 72 k-points): 27 s on 16 vCPUs (AMD EPYC).", "Together these used 1.9 vCPU-hours."]}}